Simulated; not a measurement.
{"formula": "CrBr3", "space_group": "R-3", "property": "the optical frequencies, with the atoms that move in each", "method": {"name": "lattice dynamics at Γ, starting from the crystal as relaxed in r²SCAN+D4", "program": "our DFT code", "run_in": "r²SCAN+D4", "as_run": ["Our DFT code calculated the vibrations at Γ from displacements in r²SCAN+D4, for the relaxed crystal, in its magnetic order."], "in_general": "The harmonic frequencies at the zone centre of the primitive cell are calculated in the ground state's own method and magnetic order, for a metal or an insulator. They leave out the longitudinal shift, anharmonicity and the rest of the zone, so they can't show that a crystal is stable. Against 15 or more crystals' measurements, r²SCAN's and HSE06's highest frequency was typically 2 or 3% off, more if soft. Our DFT code gives the force constants, or VASP the forces on displaced atoms, from which our own scripts take them. The scripts impose the crystal's symmetry and the acoustic sum rule, and find the modes.", "caveats": ["It is sometimes given in P3, a subgroup of this structure's R-3."]}, "notes": ["Our DFT code calculated the vibrations at Γ from displacements in r²SCAN+D4, for the relaxed crystal, in its magnetic order."], "values": {"lowest_optical_vibration_at_Γ_in_cm⁻¹": 73, "highest_vibration_at_Γ_without_the_longitudinal_shift_in_cm⁻¹": 304}, "structure": {"cell": {"a": 6.345, "c": 18.526}, "sites": [["Cr", "6c", 0, 0, 0.1665], ["Br", "18f", -0.0199, 0.3142, 0.0893]], "relaxed_in": "r²SCAN+D4", "starting_structure": "a measured one from the Crystallography Open Database"}, "notes_on_the_results": {"notes": ["Optical vibrations at Γ in cm⁻¹, each with the element that has the largest share of its kinetic energy: 73 (×2, 100% Br), 84 (97% Br), 105 (100% Br), 112 (×2, 96% Br), 121 (77% Br), 142 (×2, 89% Br), 149 (×2, 96% Br), 156 (×2, 100% Br), 181 (100% Br), 181 (100% Br), 234 (76% Cr), 252 (×2, 78% Cr), 274 (×2, 85% Cr), 304 (79% Cr). In a polar crystal these are the transverse frequencies.", "Each element's frequency in cm⁻¹, if one of its atoms moved in every primitive cell, all in step, with the other atoms held, as a root mean square over sites and directions: Cr 243 and Br 137. The root mean square of all the frequencies at Γ, with the three acoustic ones as zero, is 170 cm⁻¹."]}, "run_times": {"this_calculation": ["Our DFT code, r²SCAN+D4 finite-difference Γ-point phonons with their ground state (8 atoms, 81 k-points, spin-polarised): 52 s on 16 vCPUs (AMD EPYC)."]}}